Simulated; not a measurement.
{"formula": "UPtGe", "space_group": "Imm2", "property": "Bader charges", "method": {"name": "r²SCAN, with Bader's analysis of the density", "program": "our DFT code", "known_error": "In our tests on over 100 crystals, our DFT code's and VASP's mean charges of an element differed by 0.01 e in the median, and by about 0.3 e at most, in perchlorates, where our DFT code's match a calculation with all the electrons."}, "notes": ["Sites are numbered by element in the order of the structure's list, and are given only where an element's atoms differ by 0.05 e or more.", "A Bader charge is not an oxidation state: in a salt it's usually smaller, and in an alloy it also counts how the atoms share the space.", "Our own script averages the atoms' charges, and gives any maximum of the density on a bond between two like atoms of a non-metal or metalloid to those atoms.", "Electrons between the atoms, as in an electride, count as an atom's unless the density has a maximum there.", "The values leave out spin–orbit coupling.", "The remaining notes are on the crystal's structure and ground state.", "A partly filled 5f shell has several states in r²SCAN, and a calculation can end in one that is up to 0.1 eV per atom above the lowest, with another gap and another ranking of the magnetic orders. In our tests, r²SCAN's volumes for metals with moments on uranium ran from 4% too small to 7% too large.", "DFT can miss strong correlation in the 5f bands of uranium, so the real states at the Fermi level may be quite different.", "r²SCAN can give a metal moments that are too large, or that the real one lacks, and can choose the wrong order."], "caution": "The crystal's structure or ground state is in some doubt; see the notes after the results.", "structure": {"cell": {"a": 4.375, "b": 7.252, "c": 7.582}, "sites": [["U", "2a", 0, 0, 0], ["U", "2b", 0, 0.5, 0.0559], ["Pt", "4d", 0, 0.2144, 0.3599], ["Ge", "4d", 0, 0.2848, 0.6892]], "relaxed_in": "r²SCAN", "starting_structure": "a measured one from the Crystallography Open Database"}, "values": {"mean_charges_e": {"U": 1.61, "Pt": -1.31, "Ge": -0.3}, "charges_of_unlike_sites_e": {"U1": 1.59, "U2": 1.64}, "mean_basin_volumes_Å3": {"U": 20.2, "Pt": 22.5, "Ge": 17.4}}, "ground_state": {"method": "r²SCAN", "program": "our DFT code", "energy_above_hull_meV_per_atom": 0, "magnetic_order": "antiferromagnetic"}, "notes_on_the_results": {"notes": ["The remaining notes are on the crystal's structure and ground state.", "The ground state's moments on uranium are the spins alone, without the orbital moments that spin–orbit coupling brings. The real moments on uranium, and their order, may be quite different, and in many such metals they vanish."]}, "run_times": {"this_property": ["Our DFT code, r²SCAN single point with Bader charges (12 atoms, 384 k-points, spin-polarised): 4.4 min on 16 vCPUs (AMD EPYC)."]}}